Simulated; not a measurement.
{"material": "monolayer PtTe₂ on Y(10-10)", "family": "contacts to monolayer semiconductors", "design": {"channel": "1T-PtTe2", "contact": "Y", "face": "(10-10)"}, "method": "r²SCAN+rVV10 with PAW at 420 eV and 0.1 eV of Gaussian smearing relaxes one sheet on a slab at least 6.5 Å thick, from a structure that the learned potential PET-MAD has chosen and relaxed. A metal's values are the mean of two thicknesses. The free sheet's band edges are HSE06's, with spin–orbit shifts from r²SCAN in VASP.", "check_against_measurements": {"summary": "Against published spectra of 18 monolayers on clean conductors (such as those of Bruix et al.), hole barriers were 0.20 eV off (root mean square, and 0.64 at worst), and the change from one channel to another 0.13 eV off, while three monolayer transistors' electron barriers (Xing et al. and Liu et al.) were 0.16 to 0.63 eV under the calculated ones. The change from one contact to another is much less sure: in those spectra it was 0.23 eV off, no better than predicting no change (0.20), and in devices, mostly of thicker flakes that were calculated as one sheet, it was 0.34 eV off against 0.42, a gain that rests on one laboratory's series, with only 5 of 14 large calculated changes measured at half their size or more. One more measured contact gave no result, as its relaxation didn't settle. A later comparison, with one spectrum each of MoSSe, WSSe, PtTe₂, phosphorene, arsenene and PbI₂ (such as that of Sakano et al.), was worse: their hole barriers were 0.38 eV off (0.73 for phosphorene), and a change of channel 0.41 eV, against 0.73 for predicting none. Beyond those, only the dichalcogenides of Mo and W, PtSe₂, InSe and GaSe were compared. The other properties, the metallic compounds and most of the other contacts weren't.", "properties": {"electron barrier": {"bar": "missed, with an error of 0.23 eV in a change of contact in spectra, against 0.20 for predicting no change, though it met the bar in devices and, over all the spectra, for a change of channel", "least_change_taken_as_resolved": "0.45 eV"}, "hole barrier": {"bar": "missed, with an error of 0.23 eV in a change of contact in spectra, against 0.20 for predicting no change, though it met the bar in devices and, over all the spectra, for a change of channel", "least_change_taken_as_resolved": "0.45 eV"}}, "failed": {"a barrier's change between two contacts, against spectra": "an error in a change of 0.23 eV, against a bar of 0.40 and 0.20 for predicting no change, though it beat that against devices"}}, "no_result": "The atoms were still rearranging after 58 steps of relaxation.", "run_times": ["starting structure from the learned potential PET-MAD, 2 runs (84 to 100 atoms): 85 to 93 s each on 16 vCPUs (AMD EPYC).", "r²SCAN+rVV10 relaxation in our DFT code, 3 runs (84 atoms): 4,834 to 5,559 s each on 16 vCPUs (AMD EPYC, Intel Xeon).", "r²SCAN+rVV10 relaxation in our DFT code, 3 runs (100 atoms): 2,792 to 4,065 s each on 60 vCPUs (Intel Xeon)."]}